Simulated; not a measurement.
{"film": "amorphous silicon oxycarbide with 9% C and no H", "guest": "Pt", "method": "Plane-wave PAW DFT in our DFT code, at Γ, in fixed periodic cells with one added atom of the guest. Many starts were proposed by a learned potential, and r²SCAN found every structure here, with a cutoff of 330 eV, coarse grids and a held total spin. Energies are single points at those structures, with a free spin and the program's search for lower electronic states, in r²SCAN, r²SCAN+rVV10 and PBEsol at 570 eV, and in HSE06 and DD-PBE0 at 510 eV. (The cutoffs are smooth, and the program's warnings quote their upper ends, 10% higher.) Another method may prefer another site, spin or path than r²SCAN's. DD-PBE0 is PBE0 with 1/ε∞ of exact exchange, here 0.39. A full shell with a wide gap was tested for a magnetic state only in r²SCAN. There is no spin–orbit coupling, and no thermal or zero-point term. A cell's highest filled and lowest empty Kohn–Sham levels are given where they lie at the guest, shifted for its images, which can put them outside the gap.", "cells": "The film is modelled by 5 periodic cells, with no surface, which were chosen from 12 for a low energy and a wide gap. Each was built from chosen groups, with no dangling bond, by Wooten, Winer and Weaire's bond switching on our own rough springs, at a chosen 2.3 g/cm³, so its chemistry is assumed, and a deposited film has more defects. The learned potential PET-MAD-S 1.6 then relaxed each, with or without a brief anneal, and kept whichever of 50 or more local disturbances lowered it, and r²SCAN+rVV10 relaxed it to zero stress. This record uses 3 of them.", "check_against_measurements": "We found no measured energy of solution or charge level to check these against. Ten ions' bonds in silica, two silicate glasses and As₂Se₃ were a mean of 3.7% from those in X-ray absorption, and mostly too long, which missed our mark of 3%. The measured ions have compensating charges nearby, which these lack, and six are in a glass of another composition.", "known_errors": "Cells scatter by a median 0.14 eV, and in 10 trials another seed's first search moved the stablest energy by a mean of 0.15 eV (each about 6% of a typical one), and at worst by 0.65 eV. In cells four times as large, 9 energies at charge +1 moved by a mean of 0.02 eV (about 1%), 16 at +2 by 0.10 eV (2%), and 10 at higher charges by 0.25 eV (5%), and at worst by 0.53 eV. About a tenth of charged sites have a potential that is centred away from the guest, and can be further off. VASP's r²SCAN, at the same structures, differed from 21 energies of solution by a mean of 0.04 eV (1.5%). A search twice as hard found a site over 0.1 eV lower for 16 of 81 charges, and ended that much higher for 3. Real films have rarer and deeper sites, and other defects, than a few small cells do, and their density may differ.", "film_alone": {"atoms_in_a_cell": {"Si": 42, "C": 10, "O": 64}, "density_g_per_cm3": 2.38, "r²SCAN_permittivity_at_Γ_as_a_median_of_three_cells": {"static": 4.67, "optical": 2.57}, "gap_at_Γ_eV": {"r²SCAN": 5.34, "r²SCAN+rVV10": 5.29, "PBEsol": 4.69, "HSE06": 6.15, "DD-PBE0": 8.11}}, "definitions": "An energy of solution is that of moving one atom from its own crystal (fcc Pt, relaxed in each semilocal method on a dense mesh), or from the vacuum, to the lowest site found in a cell. Any electrons go to or from the middle of that method's gap. A real contact sets another Fermi level, and each eV higher adds the charge × 1 eV, so a negative energy needn't mean that the metal dissolves. A charge is the whole cell's, and needn't be the guest's oxidation state. Its images are corrected by Kumagai and Oba's scheme. Charges from −1 to +3 were tried. A learned potential relaxed over 100 starts in a cell, in its voids and its bonds, and at each charge r²SCAN relaxed the lowest few and some others. The guest replaces no atom, so a slow reaction with the film could end lower. A charge has values only if r²SCAN leaves no loose electron, hole or spin in the film in at least half of the cells, though the film's own bonds may take up or give a pair of electrons. A level under 0 or over the gap lies in a band. Two of the film's atoms count as bonded up to 0.33 Å over their covalent radii's sum, unless both are Si, Ge, B or P and they share two or more N, O or C neighbours. A bond is listed as broken or made only if their distance also changes by over 0.5 Å, and a metal's contacts with metals, Si or Ge aren't listed.", "stablest_charge_at_mid-gap": {"r²SCAN": "0", "r²SCAN+rVV10": "0", "PBEsol": "0", "HSE06": "0", "DD-PBE0": "0"}, "its_mean_energy_of_solution_eV": {"from_its_crystal": {"r²SCAN": 2.16, "r²SCAN+rVV10": 2.18, "PBEsol": 2.21}, "from_the_free_atom": {"r²SCAN": -3.51, "r²SCAN+rVV10": -3.93, "PBEsol": -4.21, "HSE06": -2.76, "DD-PBE0": -2.5}}, "references'_moments_μB": {"the_free_atom": 2.0}, "mean_charge_levels_over_the_valence_edge_eV": {"r²SCAN": {"+3/+2": -0.2, "+2/+1": 0.96, "+1/0": 1.18, "0/−1": 3.74}, "r²SCAN+rVV10": {"+3/+2": -0.22, "+2/+1": 0.94, "+1/0": 1.18, "0/−1": 3.75}, "PBEsol": {"+3/+2": -0.62, "+2/0": 0.92, "0/−1": 3.61}, "HSE06": {"+3/+2": 0.19, "+2/+1": 1.57, "+1/0": 1.67, "0/−1": 4.34}, "DD-PBE0": {"+3/+2": 1.24, "+2/+1": 2.42, "+1/0": 2.81, "0/−1": 5.4}}, "methods_agree_on": {"the_stablest_charge": true, "the_sign_from_its_crystal": true, "the_sign_from_the_free_atom": true}, "by_charge": {"−1": {"mean_from_its_crystal_eV": {"r²SCAN": 3.23, "r²SCAN+rVV10": 3.3, "PBEsol": 3.47}, "mean_from_the_free_atom_eV": {"r²SCAN": -2.44, "r²SCAN+rVV10": -2.81, "PBEsol": -2.95, "HSE06": -1.49, "DD-PBE0": -1.16}, "r²SCAN_lowest_sites": {"cell 1": {"from_its_crystal_eV": 3.24, "charge_correction_in_that_eV": 0.37, "film's_bonds_changed": {"broken": {"Si–O": 1}}, "neighbours_Å": "O 2.06, Si 2.17", "guest's_Bader_charge_e": -0.74, "cell's_moment_μB": 1.0, "guest's_Hirshfeld_moment_μB": 0.65, "highest_filled_level": {"over_the_film's_valence_edge_eV": 3.58, "share_on_the_guest": 0.57}, "lowest_empty_level": {"over_the_film's_valence_edge_eV": 5.31, "share_on_the_guest": 0.59}, "atoms_within_3.6_Å_of_the_guest_xyz": "O -1.71 -1.11 0.28; Si 1.24 -0.30 1.76; O -1.86 0.75 -1.98; Si -2.32 -1.02 1.73; O -0.94 2.94 -0.76; O 0.33 -0.39 3.15; O 2.22 -1.64 1.71; Si -2.28 2.15 -1.22; C 2.43 1.16 2.14; O -3.11 1.67 0.08; O 2.90 1.97 -0.75"}, "cell 3": {"charge_correction_in_that_eV": 0.34, "film's_bonds_changed": {"broken": {"Si–C": 1}}, "guest's_Bader_charge_e": -1.14, "cell's_moment_μB": 1.0, "guest's_Hirshfeld_moment_μB": 0.28, "highest_filled_level": {"over_the_film's_valence_edge_eV": 3.06, "share_on_the_guest": 0.25}, "lowest_empty_level": {"over_the_film's_valence_edge_eV": 4.01, "share_on_the_guest": 0.27}, "atoms_within_3.6_Å_of_the_guest_xyz": "C 0.36 1.77 -1.17; Si -1.61 -0.93 -1.21; Si 1.37 -1.40 1.32; Si 2.05 0.91 -0.86; C 2.07 0.46 1.13; O -1.60 -1.34 1.86; O -0.42 1.27 2.64; Si 1.12 1.69 2.20; Si -0.17 3.11 0.01; O -1.26 -2.50 -1.42; O -3.03 -0.86 -0.36; O -1.52 -0.45 -2.76; O 2.65 -0.32 -1.85; O 0.75 -1.34 2.89; Si -2.99 -0.79 1.27; C 0.78 -3.24 0.63; Si -1.95 1.77 2.35; O -3.00 0.73 1.74"}}}, "0": {"mean_from_its_crystal_eV": {"r²SCAN": 2.16, "r²SCAN+rVV10": 2.18, "PBEsol": 2.21}, "mean_from_the_free_atom_eV": {"r²SCAN": -3.51, "r²SCAN+rVV10": -3.93, "PBEsol": -4.21, "HSE06": -2.76, "DD-PBE0": -2.5}, "r²SCAN_lowest_sites": {"cell 1": {"from_its_crystal_eV": 2.18, "film's_bonds_changed": {"broken": {"Si–C": 1}}, "neighbours_Å": "C 2.00, Si 2.21, O 2.30, O 2.46, Si 3.04", "guest's_Bader_charge_e": -0.55, "cell's_moment_μB": 0, "highest_filled_level": {"over_the_film's_valence_edge_eV": 0.9, "share_on_the_guest": 0.69}, "lowest_empty_level": {"over_the_film's_valence_edge_eV": 4.69, "share_on_the_guest": 0.35}, "atoms_within_3.6_Å_of_the_guest_xyz": "C -0.93 -1.52 -0.92; Si -1.07 1.70 -0.93; O 1.62 0.74 1.45; O 1.32 -1.87 0.90; Si -0.05 -2.64 0.32; Si 1.41 -0.76 2.13; O 0.02 2.01 -2.09; Si 1.62 1.63 -1.98; O 2.01 0.11 -2.34; O -0.97 2.93 0.16; O 2.38 2.06 -0.61; O 0.13 -1.02 3.10; Si 3.00 1.26 0.65; Si -0.34 -2.07 -2.59; Si -2.79 -1.61 -1.04; O -0.86 -2.97 1.68; O -2.84 1.56 1.41"}, "cell 2": {"film's_bonds_changed": {"broken": {"Si–O": 3, "Si–C": 1}, "made": {"Si–O": 3}}, "neighbours_Å": "C 2.05, Si 2.23, O 2.32", "guest's_Bader_charge_e": -0.49, "cell's_moment_μB": 0, "highest_filled_level": {"over_the_film's_valence_edge_eV": 1.05, "share_on_the_guest": 0.59}, "lowest_empty_level": {"over_the_film's_valence_edge_eV": 4.18, "share_on_the_guest": 0.33}}, "cell 3": {"film's_bonds_changed": {"broken": {"Si–C": 1}}, "neighbours_Å": "C 2.06, Si 2.21, O 2.30, C 2.65, Si 2.67", "guest's_Bader_charge_e": -0.61, "cell's_moment_μB": 0, "highest_filled_level": {"over_the_film's_valence_edge_eV": 0.59, "share_on_the_guest": 0.24}, "lowest_empty_level": {"over_the_film's_valence_edge_eV": 3.98, "share_on_the_guest": 0.27}}}}, "+1": {"mean_from_its_crystal_eV": {"r²SCAN": 3.65, "r²SCAN+rVV10": 3.65, "PBEsol": 3.78}, "mean_from_the_free_atom_eV": {"r²SCAN": -2.02, "r²SCAN+rVV10": -2.46, "PBEsol": -2.64, "HSE06": -1.36, "DD-PBE0": -1.26}, "r²SCAN_lowest_sites": {"cell 1": {"from_its_crystal_eV": 3.99, "charge_correction_in_that_eV": 0.32, "film's_bonds_changed": {"broken": {"Si–C": 2}}, "neighbours_Å": "C 2.03, Si 2.22, O 2.30, O 2.41, Si 2.42", "guest's_Bader_charge_e": -0.56, "cell's_moment_μB": 1.0, "guest's_Hirshfeld_moment_μB": 0.11, "highest_filled_level": {"over_the_film's_valence_edge_eV": 0.23, "share_on_the_guest": 0.29}, "lowest_empty_level": {"over_the_film's_valence_edge_eV": 2.04, "share_on_the_guest": 0.12}, "atoms_within_3.6_Å_of_the_guest_xyz": "C -1.63 1.00 0.68; Si 2.11 0.66 0.08; O 2.08 -0.95 -0.30; O -0.97 -1.04 -1.94; Si 0.44 1.91 -1.42; Si -1.19 0.47 2.42; O -1.22 -1.17 2.34; O 2.08 1.71 -1.17; C 0.46 1.10 2.83; O -0.19 1.35 -2.80; Si -3.13 0.24 -0.06; Si -0.18 -0.25 -3.14; Si -1.52 2.80 0.49; O -2.94 -1.37 -0.30; O 0.70 -2.89 1.61; O 1.38 -0.61 -3.08; Si -2.30 -1.97 -1.66; O 2.98 1.19 1.29; Si 2.32 -2.49 -1.01; O 0.89 -3.05 -1.59"}, "cell 2": {"charge_correction_in_that_eV": 0.3, "film's_bonds_changed": {"broken": {"Si–O": 3, "Si–C": 1}, "made": {"Si–O": 3}}, "neighbours_Å": "C 2.07, Si 2.30, O 2.37, O 2.48", "guest's_Bader_charge_e": -0.02, "cell's_moment_μB": 1.0, "guest's_Hirshfeld_moment_μB": 0.61, "highest_filled_level": {"over_the_film's_valence_edge_eV": -0.43, "share_on_the_guest": 0.27}, "lowest_empty_level": {"over_the_film's_valence_edge_eV": 0.65, "share_on_the_guest": 0.59}}}}, "+2": {"mean_from_its_crystal_eV": {"r²SCAN": 5.36, "r²SCAN+rVV10": 5.35, "PBEsol": 5.06}, "mean_from_the_free_atom_eV": {"r²SCAN": -0.31, "r²SCAN+rVV10": -0.76, "PBEsol": -1.36, "HSE06": 0.14, "DD-PBE0": 0.38}, "r²SCAN_lowest_sites": {"cell 1": {"from_its_crystal_eV": 6.06, "charge_correction_in_that_eV": 1.11, "film's_bonds_changed": {"broken": {"Si–C": 2}, "made": {"Si–O": 1}}, "neighbours_Å": "C 2.04, C 2.14, O 2.15, Si 2.39, O 2.41, Si 2.43", "guest's_Bader_charge_e": 0.01, "cell's_moment_μB": 0, "highest_filled_level": {"over_the_film's_valence_edge_eV": -0.81, "share_on_the_guest": 0.22}, "lowest_empty_level": {"over_the_film's_valence_edge_eV": 2.23, "share_on_the_guest": 0.33}, "atoms_within_3.6_Å_of_the_guest_xyz": "C -1.62 0.93 0.81; C 0.88 0.91 1.72; O -0.76 -0.99 -1.75; Si 0.68 1.89 -1.29; O 2.19 -1.00 -0.13; Si 2.31 0.55 0.53; Si -0.79 0.35 2.40; O 2.21 1.57 -0.80; O -0.94 -1.26 2.40; Si 0.05 -0.26 -3.00; O 0.10 1.34 -2.71; Si -3.04 0.12 0.00; Si -1.38 2.73 0.53; O -2.79 -1.48 -0.25; Si -2.11 -2.02 -1.61; O 1.62 -0.62 -2.94; C -0.09 3.47 -0.83; O 0.95 -3.01 1.71"}, "cell 2": {"charge_correction_in_that_eV": 1.12, "film's_bonds_changed": {"broken": {"Si–C": 3}, "made": {"Si–O": 2}}, "neighbours_Å": "C 2.11, C 2.18, Si 2.19, C 2.20", "guest's_Bader_charge_e": -0.19, "cell's_moment_μB": 0, "highest_filled_level": {"over_the_film's_valence_edge_eV": -0.79, "share_on_the_guest": 0.26}, "lowest_empty_level": {"over_the_film's_valence_edge_eV": 1.1, "share_on_the_guest": 0.35}}, "cell 3": {"charge_correction_in_that_eV": 0.86, "film's_bonds_changed": {"broken": {"Si–C": 3}, "made": {"Si–O": 1, "C–C": 1}}, "neighbours_Å": "C 1.97, Si 2.30, Si 2.35, Si 2.39, O 2.43, O 2.52", "guest's_Bader_charge_e": -1.19, "cell's_moment_μB": 0, "highest_filled_level": {"over_the_film's_valence_edge_eV": 0.0, "share_on_the_guest": 0.13}, "lowest_empty_level": {"over_the_film's_valence_edge_eV": 1.57, "share_on_the_guest": 0.21}, "atoms_within_3.6_Å_of_the_guest_xyz": "C 0.11 -1.44 1.33; Si -0.02 1.53 1.71; Si 2.11 -0.97 0.41; Si 0.40 0.47 -2.31; O -0.96 -1.91 -1.15; O -2.35 0.88 -0.26; Si -1.08 -2.51 0.36; C 1.33 -1.62 2.11; O -1.14 0.93 -2.64; O -0.09 2.91 0.90; O 0.75 -0.99 -2.93; O 3.14 0.24 0.69; Si -2.39 1.52 -1.81; C -1.76 1.36 2.53; Si -0.02 -2.32 -2.46; O 2.67 -2.13 -0.58; C 1.46 1.42 2.84; Si -2.99 1.50 1.14; O 1.53 1.42 -2.93"}}}, "+3": {"mean_from_its_crystal_eV": {"r²SCAN": 8.23, "r²SCAN+rVV10": 8.21, "PBEsol": 8.02}, "mean_from_the_free_atom_eV": {"r²SCAN": 2.56, "r²SCAN+rVV10": 2.1, "PBEsol": 1.61, "HSE06": 3.03, "DD-PBE0": 3.19}, "r²SCAN_lowest_sites": {"cell 1": {"from_its_crystal_eV": 8.65, "charge_correction_in_that_eV": 2.1, "film's_bonds_changed": {"broken": {"Si–C": 3, "Si–O": 1}, "made": {"Si–O": 2}}, "neighbours_Å": "C 1.75, O 2.19, Si 2.34", "guest's_Bader_charge_e": -0.09, "cell's_moment_μB": 1.0, "guest's_Hirshfeld_moment_μB": 0.25, "highest_filled_level": {"over_the_film's_valence_edge_eV": -0.47, "share_on_the_guest": 0.3}, "lowest_empty_level": {"over_the_film's_valence_edge_eV": 0.72, "share_on_the_guest": 0.28}, "atoms_within_3.6_Å_of_the_guest_xyz": "C -1.38 -0.95 -0.52; O 1.65 0.65 1.28; Si -1.12 1.91 -0.75; Si 1.54 -0.67 2.28; O 1.86 0.42 -2.19; O -0.03 2.26 -1.89; O 1.67 -2.07 1.43; Si 1.58 1.98 -1.88; O -0.95 2.99 0.46; O 0.18 -0.75 3.15; O -0.82 -2.70 1.75; O 2.33 2.34 -0.49; Si 3.02 1.50 0.70; Si -3.13 -1.28 -0.94; Si 0.60 -3.30 1.23"}, "cell 2": {"charge_correction_in_that_eV": 2.53, "film's_bonds_changed": {"broken": {"Si–C": 3}, "made": {"Si–O": 2}}, "neighbours_Å": "C 2.02, C 2.15, C 2.16, Si 2.22", "guest's_Bader_charge_e": -0.1, "cell's_moment_μB": 1.0, "guest's_Hirshfeld_moment_μB": 0.26, "highest_filled_level": {"over_the_film's_valence_edge_eV": -1.77, "share_on_the_guest": 0.21}, "lowest_empty_level": {"over_the_film's_valence_edge_eV": -1.2, "share_on_the_guest": 0.25}, "atoms_within_3.6_Å_of_the_guest_xyz": "C -1.89 -0.51 -0.48; C -0.02 1.98 0.84; C 1.11 -1.81 -0.38; Si -0.12 -0.59 2.14; O -0.14 -0.80 -2.72; O 2.83 0.47 -0.26; Si -1.67 -0.31 -2.39; O 1.24 0.21 2.79; Si 2.86 -1.16 -0.18; Si 0.60 -2.15 -2.16; O 1.67 2.29 -1.53; O 0.73 -2.02 2.41; Si 0.58 -3.05 0.91; Si 0.97 3.13 -0.35; Si 0.84 1.92 2.55; Si -1.87 2.55 0.98; Si -2.56 -2.09 0.41; O -1.40 -0.43 2.99; O -1.71 1.31 -2.61; Si -3.55 0.53 -0.20"}, "cell 3": {"charge_correction_in_that_eV": 2.23, "film's_bonds_changed": {"broken": {"Si–C": 3}, "made": {"Si–O": 1, "C–C": 1}}, "neighbours_Å": "C 1.98, Si 2.32, O 2.40, Si 2.42, O 2.43, Si 2.47", "guest's_Bader_charge_e": -0.96, "cell's_moment_μB": 1.0, "guest's_Hirshfeld_moment_μB": 0.13, "highest_filled_level": {"over_the_film's_valence_edge_eV": -1.13, "share_on_the_guest": 0.12}, "lowest_empty_level": {"over_the_film's_valence_edge_eV": -0.21, "share_on_the_guest": 0.15}}}}}, "doubts": ["Some of these results are doubtful; see the notes after them."], "notes_on_the_results": {"doubts": ["At charge −1, the cells' sites rank quite differently in PBEsol than in r²SCAN, so the mean there is probably too high, and its levels unsure.", "At charge +3, the cells' sites rank quite differently in PBEsol than in r²SCAN, so the mean there is probably too high, and its levels unsure."]}, "run_times": ["the guest's starting places, by geometry alone, 3 runs: 10 to 14 s each on 4 vCPUs (AMD EPYC 9755).", "relaxations with a learned potential, and not DFT, 30 runs (117 atoms): 6 to 23 s each on one shared H100.", "relaxations at each charge, in r²SCAN at the searches' cutoff, in our DFT code, 3 runs (117 atoms): 176 to 198 s each on one H100.", "single points in r²SCAN, then r²SCAN+rVV10, then PBEsol, with the search for lower states, in our DFT code, 18 runs (116 to 117 atoms): 46 to 352 s each on 8 vCPUs (AMD EPYC, AMD EPYC 9755).", "single points in HSE06, then DD-PBE0, with the search for lower states, in our DFT code, 3 runs (116 atoms): 15 to 24 s each on one H200.", "single points in HSE06, then DD-PBE0, with the search for lower states, in our DFT code, 15 runs (117 atoms): 25 to 56 s each on one H100.", "relaxations of the film with the guest taken out, in r²SCAN at the searches' cutoff, in our DFT code, 3 runs (116 atoms): 290 to 524 s each on 4 vCPUs (AMD EPYC 9755).", "single points in r²SCAN, with the search for lower states, in our DFT code, 3 runs (116 atoms): 135 to 170 s each on 8 vCPUs (AMD EPYC 9755).", "the free atom in r²SCAN, in our DFT code (1 atoms): 597 s on 8 vCPUs (Intel Xeon).", "the free atom in r²SCAN+rVV10, in our DFT code (1 atoms): 1,055 s on 8 vCPUs (Intel Xeon).", "the free atom in PBEsol, in our DFT code (1 atoms): 42 s on 8 vCPUs (AMD EPYC).", "the free atom in HSE06, in our DFT code (1 atoms): 280 s on 8 vCPUs (Intel Xeon).", "the free atom in DD-PBE0, in our DFT code (1 atoms): 132 s on 8 vCPUs (AMD EPYC 9755).", "the guest's own crystal, relaxed in r²SCAN, in our DFT code (1 atoms): 18 s on 8 vCPUs (Intel Xeon).", "the guest's own crystal, relaxed in r²SCAN+rVV10, in our DFT code (1 atoms): 19 s on 8 vCPUs (Intel Xeon).", "the guest's own crystal, relaxed in PBEsol, in our DFT code (1 atoms): 13 s on 8 vCPUs (Intel Xeon)."]}